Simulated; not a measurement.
{"formula": "MgMn2O4", "space_group": "I4_1/amd", "property": "quasiparticle band gap", "method": {"name": "G₀W₀ from r²SCAN, without phonons or spin–orbit coupling, but for the values that name the coupling", "program": "VASP 6.6.1", "known_error": "In our tests on 16 magnetic insulators of 3d metals, G₀W₀ from r²SCAN missed the measured gap, mostly an optical one, by 0.35 eV on average and by 1.1 at worst, and was usually too narrow."}, "notes": ["The d orbitals of Mn are filled as in the ground state, but neither r²SCAN nor G₀W₀ has a U.", "Excitations within a partly filled d shell can absorb light far below this gap.", "VASP gives the quasiparticle levels, in the ground state's magnetic order, and our own scripts extrapolate them in k-points and basis and interpolate them between k-points.", "Coordinates of k are in the reciprocal axes of the conventional cell.", "The remaining notes are on the crystal's structure and ground state.", "r²SCAN+U can choose the wrong magnetic order, or give one to a crystal that really has none."], "caution": "The crystal's structure or ground state is in some doubt; see the notes after the results.", "structure": {"origin_choice": 2, "cell": {"a": 5.727, "c": 9.332}, "sites": [["Mg", "4a", 0, 0.75, 0.125], ["Mn", "8d", 0, 0, 0.5], ["O", "16h", 0, 0.0243, 0.2538]], "relaxed_in": "r²SCAN+U (U = 1.7 eV on Mn)", "starting_structure": "a measured one from the Crystallography Open Database"}, "values": {"band_gap_eV": 2.79, "gap_type": "indirect, but nearly direct", "valence_top_at": "near k = (0.29, 0.29, 0.4)", "conduction_bottom_at": "near k = (0.5, 0.5, 0.42)", "least_direct_gap_eV": 2.87, "least_direct_gap_at": "near k = (0.48, 0.48, 0.55)", "numerical_error_eV": 0.12, "band_gap_with_spin_orbit_eV": 2.79, "band_gap_in_r²SCAN_eV": 1.34, "quasiparticle_weight_at_valence_top": 0.71, "quasiparticle_weight_at_conduction_bottom": 0.71}, "ground_state": {"method": "r²SCAN+U", "program": "our DFT code", "energy_above_hull_meV_per_atom": 0, "band_gap_eV": 1.68, "magnetic_order": "antiferromagnetic"}, "notes_on_the_results": {"notes": ["By their charge within the atoms' spheres, at the nearest k-points that were calculated, the states at the top are 53% Mn d and 35% O p, and those at the bottom 59% Mn d and 22% O p. In these runs r²SCAN's own gap is 1.34 eV. The electrons' permittivity ε∞, in the RPA on r²SCAN's orbitals, is 4.3 on the finest mesh. The quasiparticles' weights Z are 0.71 at the top and 0.71 at the bottom.", "Convergence: meshes of 4 and 8 k-points, with the screening and the empty bands cut off at 100 eV, put the two edge states 2.87 eV apart. Extrapolating the mesh changes that by +0.01 eV, and extrapolating the basis by −0.09 eV. These steps are numerical, and only their sum is G₀W₀'s gap. The basis's effect was found on a coarse mesh, with cutoffs of up to 360 eV, and carried to these states by a fit on their orbitals. The gap's numerical error is about ±0.12 eV, mostly from the basis.", "With spin–orbit coupling and the spins along c, the gap is 2.79 eV. The shifts are those of like states in PBEsol+U, at the edges' k-points and others near them in energy. They are found in a fixed potential, so any reordering of the d orbitals is left out. Self-consistent r²SCAN+U was tried first, but didn't finish, or didn't reach this state or find its like levels.", "The remaining notes are on the crystal's structure and ground state.", "In its magnetic order, a distortion strains the crystal by up to 0.3%, which is averaged out in the structure that is given."]}, "run_times": {"this_property": ["Our DFT code, r²SCAN+U single point with band energies (14 atoms, 245 k-points, bands at 1 k-point, spin-polarised): 13 s on 16 vCPUs (AMD EPYC)."]}}